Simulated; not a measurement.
{"material": "amorphous Ge₃₆Te₄₂Se₂₂", "nominal_atomic_percent": {"Ge": 36.0, "Se": 22.0, "Te": 42.0}, "how_its_cells_were_made": "A learned potential (a NEP) cooled 6 melts of about 100 atoms (starting temperature 1200 K) at 0.7 K/ps, under 0.3 GPa, and another, PET-MAD, annealed them. VASP, in r²SCAN+rVV10 without spin, then relaxed each glass's atoms and volume at 0 K. The melts were cooled under a load, which was chosen to bring six trial glasses near their measured densities. So fast a quench leaves more disorder than a real glass has, and the composition may really crystallise or unmix.", "cell": "Number 1 of 6. One cell's values scatter about the glass's.", "atoms_in_the_cell": {"Ge": 36, "Se": 22, "Te": 42}, "structure": {"method": "A learned potential's quench, last relaxed in r²SCAN+rVV10 by our DFT code.", "cubic_cell_side_angstrom": 14.673, "positions_angstrom": {"Ge": [[2.31, 0.59, 13.35], [3.39, 1.41, 6.74], [12.57, 12.99, 8.57], [1.25, 13.85, 8.6], [3.81, 3.9, 10.82], [6.12, 6.84, 6.76], [9.08, 11.79, 9.03], [9.12, 5.25, 13.07], [8.22, 12.59, 12.7], [1.89, 8.51, 11.13], [9.03, 11.1, 4.85], [3.62, 12.91, 1.74], [9.78, 1.38, 11.9], [3.16, 5.24, 4.06], [13.44, 9.95, 6.42], [7.77, 4.19, 9.18], [3.99, 3.67, 14.37], [1.2, 4.14, 5.11], [8.24, 7.71, 9.83], [0.82, 11.47, 9.16], [12.43, 9.35, 4.11], [5.38, 5.3, 3.01], [10.95, 2.97, 1.15], [2.83, 0.41, 10.01], [6.53, 3.41, 6.03], [13.18, 2.18, 6.09], [0.47, 11.03, 0.93], [6.22, 6.84, 0.05], [12.07, 4.16, 11.23], [9.95, 2.01, 4.85], [6.56, 10.75, 2.31], [7.48, 13.02, 2.05], [13.11, 0.81, 13.68], [12.38, 5.89, 4.51], [13.15, 8.28, 1.93], [14.21, 7.1, 9.54]], "Se": [[4.7, 1.19, 8.75], [10.8, 7.7, 4.67], [2.45, 10.79, 10.74], [3.63, 13.79, 11.77], [1.93, 7.04, 9.24], [13.85, 0.33, 8.76], [10.34, 13.8, 8.77], [14.43, 2.7, 3.94], [0.71, 8.69, 1.24], [9.17, 2.83, 13.76], [8.86, 6.08, 8.07], [5.93, 4.09, 1.0], [5.46, 4.6, 7.83], [10.49, 2.77, 10.11], [13.34, 11.42, 10.17], [0.16, 14.03, 13.0], [11.67, 0.46, 5.03], [5.34, 7.52, 2.25], [11.48, 14.46, 12.25], [12.69, 12.22, 6.34], [7.7, 9.37, 3.86], [11.08, 6.15, 12.06]], "Te": [[3.53, 7.28, 5.59], [8.88, 6.45, 0.65], [2.65, 11.67, 14.32], [12.67, 5.71, 1.93], [2.31, 13.77, 6.26], [0.4, 12.1, 3.32], [12.32, 8.3, 8.13], [4.22, 11.01, 3.4], [5.28, 2.41, 12.57], [5.87, 11.44, 13.0], [9.73, 10.84, 11.39], [12.35, 0.65, 1.45], [14.14, 8.05, 11.97], [1.68, 14.4, 2.58], [7.05, 5.76, 11.52], [1.73, 3.27, 7.49], [13.44, 4.64, 9.12], [6.55, 12.53, 8.86], [5.51, 8.31, 9.31], [11.03, 4.17, 5.95], [9.39, 13.39, 0.26], [0.0, 6.42, 5.72], [1.95, 2.95, 1.18], [1.54, 2.35, 11.2], [4.88, 1.91, 4.67], [13.34, 3.41, 13.38], [5.55, 14.55, 1.19], [3.77, 7.93, 12.86], [9.52, 9.95, 7.21], [7.49, 5.3, 4.52], [7.15, 9.64, 14.65], [8.73, 2.13, 2.62], [2.62, 5.42, 12.87], [5.62, 10.38, 7.44], [11.09, 11.44, 3.33], [1.3, 10.08, 6.98], [1.93, 5.67, 1.77], [13.01, 11.48, 14.18], [7.64, 0.06, 11.23], [7.92, 13.45, 4.61], [11.55, 9.17, 0.09], [8.36, 1.81, 6.99]]}}, "density": {"method": "The volume that VASP's r²SCAN+rVV10 gave after the learned potential's quench.", "known_error": "It was about 4% under the measured density in 32 chalcogenide glasses and films.", "g_per_cm3": 5.1}, "thermal_conductivity": {"method": "Calculated by the harmonic theory of Allen and Feldman, in r²SCAN+rVV10 without spin, by our plane-wave PAW DFT code. That relaxed the cell's atoms again at its volume, to 0.003 eV/Å, and found its force constants by perturbation theory, at 300 eV and Γ. They were interpolated to 4×4×4 wavevectors, with the long-ranged forces of the Born charges. A mode's diffusivity sums its couplings to the others by the heat flux, and we gave that sum's delta function a Gaussian's standard deviation of 0.33 meV, which is four spacings of the lower half of the modes. The modes have Bose–Einstein statistics, and the structure is frozen at every temperature. Anharmonicity, the long free paths of sound waves, any electrons' heat and a film's interfaces are left out.", "known_error": "It usually reads low, and it failed its check on changes. For about 35 chalcogenide glasses and films at room temperature, it gave a median of about 0.75 of the measured value, and 0.6 to 1.15 for eight in ten. Most bulk selenides read about 0.7, as did Ge₂Sb₂Te₅, the best-measured film, while one laboratory's films and two Te-rich glasses mostly read high. It followed the changes among bulk Ge–Ga–Se glasses, but among like tellurides it did worse than assuming none. Other temperatures are unchecked, and many such glasses soften or crystallise below 600 K.", "at_300_k_w_per_m_k": 0.132, "along_x_y_and_z_at_300_k_w_per_m_k": [0.135, 0.133, 0.127], "by_temperature_w_per_m_k": {"100 K": 0.122, "150 K": 0.128, "200 K": 0.13, "250 K": 0.131, "300 K": 0.132, "400 K": 0.132, "500 K": 0.133, "600 K": 0.133}}, "dielectric_response": {"method": "Perturbation theory in r²SCAN+rVV10 by our DFT code, on one shifted k-point, with the ions' part from the harmonic modes at Γ. One soft mode can dominate that part in a cell.", "known_error": "These weren't checked against measurements, and defect levels in a quenched cell's gap can inflate them. In 99 chalcogenide cells the electronic constant was a median 6% above that of a method in VASP, and the static one 9%. In this cell, the program warned that the k-points may be too few for this response.", "electronic_dielectric_constant": 11.4, "static_dielectric_constant": 16.2, "mean_born_charges_e": {"Ge": 2.17, "Se": -1.74, "Te": -0.95}}, "run_times": ["r²SCAN+rVV10 relaxation, perturbation theory with a field and Allen–Feldman sums in our DFT code (100 atoms): 1,225 s on 16 vCPUs (AMD EPYC)."]}